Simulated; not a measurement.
{"formula": "BiCl2F", "space_group": "Immm", "property": "electric field gradients and quadrupole couplings", "method": {"name": "r²SCAN+rVV10", "program": "dft", "known_error": "In our tests on 74 crystals, 83 quadrupole couplings of various elements lay typically 10% from the measured ones, and within 25% four times in five, though small ones can be far off."}, "notes": ["The gradients are for atoms at rest. Vzz is the tensor's principal value of largest size. A coupling is the size of eQVzz/h, for the isotope's tabulated quadrupole moment Q (Stone, IAEA, INDC(NDS)-0833, 2021, and for Bi arXiv:2503.19488). The gradients are calculated with harder PAW data than usual, which can change the gradients at elements other than Bi by about a tenth.", "Spin–orbit coupling is left out, which can move the gradients at and beside Bi. In our tests it moved some heavy elements' by next to nothing, and Bi's in Bi₂Se₃ by over half.", "The remaining notes are on the crystal's structure and ground state.", "Without spin–orbit coupling, the gap in r²SCAN+rVV10 of a compound of Pb, Bi or Po can be far wider than the real one, as it is in PbTe and Bi₂Te₃.", "With spin–orbit coupling a gap in r²SCAN+rVV10 is usually too narrow, so it needn't be nearer the real one than the gap without."], "caution": "The crystal's structure or ground state is in some doubt; see the notes after the results.", "values": {"sites": {"Bi": {"Vzz_1e21_V_per_m2": 22.2, "asymmetry": 0.63, "Vzz_axis": "along b (towards a neighbouring F)", "isotope": "209Bi", "quadrupole_coupling_size_MHz": 227, "highest_NQR_line_MHz": 36.5}, "Cl": {"Vzz_1e21_V_per_m2": -9.37, "asymmetry": 0.44, "isotope": "35Cl", "quadrupole_coupling_size_MHz": 18.5, "highest_NQR_line_MHz": 9.55}, "F": {"Vzz_1e21_V_per_m2": 10.7, "asymmetry": 0.01}}}, "structure": {"cell": {"a": 4.105, "b": 4.506, "c": 10.927}, "sites": [["Bi", "2a", 0, 0, 0], ["Cl", "4j", 0.5, 0, 0.1659], ["F", "2d", 0.5, 0, 0.5]], "relaxed_in": "r²SCAN+rVV10", "starting_structure": "a calculated one from the Alexandria database"}, "ground_state": {"method": "r²SCAN+rVV10", "program": "dft", "energy_above_hull_meV_per_atom": 67, "magnetic_order": "none"}, "notes_on_the_results": {"notes": ["By Löwdin's projections, Bi's p orbital along the axis of Vzz holds 0.42 electrons, and the two across it 0.58 each on average. These counts move charge from anions to cations, so they compare only between sites with like neighbours, and to about 0.03 electron. In our tests an imbalance of under 0.2 electron followed the gradient poorly.", "The remaining notes are on the crystal's structure and ground state.", "The crystal's relaxation moved far from the starting structure."]}, "run_times": {"this_property": ["r²SCAN+rVV10 single point with electric field gradients (4 atoms, 432 k-points, 800 eV cutoff): 25 s on 4 vCPUs (Intel Xeon).", "r²SCAN+rVV10 single point (4 atoms, 432 k-points): 13 s on 4 vCPUs (Intel Xeon).", "Together these used 2.5 vCPU-minutes."]}}